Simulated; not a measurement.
{"formula": "Cu2NiSiO5", "space_group": "C2/m", "property": "band gap", "method": {"name": "HSE06, without phonons or spin–orbit coupling", "program": "dft", "known_error": "In our tests on 44 magnetic insulators of 3d metals, HSE06 missed the measured gap, mostly an edge of absorption, by 0.7 eV on average, and was usually too wide."}, "notes": ["Whether the gap is direct is judged in the zone of the magnetic cell, which is twice as large as the crystal's primitive cell and folds its bands.", "Excitations within a partly filled d shell can absorb light far below this gap.", "The remaining notes are on the crystal's structure and ground state.", "r²SCAN binds monovalent Cu in oxides too weakly against divalent Cu and the metal, by about 0.1 eV for each Cu atom in our test against measurement. So it makes Cu₂O unstable against CuO and Cu, though the real one is stable.", "r²SCAN+U can choose the wrong magnetic order, or give one to a crystal that really has none."], "caution": "The crystal's structure or ground state is in some doubt; see the notes after the results.", "values": {"band_gap_eV": 3.55, "gap_type": "indirect", "least_direct_gap_eV": 3.6, "sizes_of_the_largest_moments_within_atomic_spheres_μB": {"Ni": 1.72, "Cu": 0.74, "O": 0.13}}, "structure": {"cell": {"a": 9.343, "b": 6.249, "c": 7.91, "beta": 118.78}, "sites": [["Cu", "4e", 0.25, 0.25, 0], ["Cu", "4i", 0.1122, 0, 0.1997], ["Ni", "4h", 0, 0.2624, 0.5], ["Si", "4i", 0.2719, 0, 0.648], ["O", "4i", 0.1048, 0, 0.4335], ["O", "4i", 0.1288, 0, 0.9702], ["O", "4i", 0.4353, 0, 0.6276], ["O", "8j", 0.2433, 0.2174, 0.7447]], "relaxed_in": "r²SCAN+U (U = 2.4 eV on Ni)", "starting_structure": "a calculated one from the Open Quantum Materials Database"}, "ground_state": {"method": "r²SCAN+U", "program": "dft", "energy_above_hull_meV_per_atom": 42, "band_gap_eV": 1.15, "magnetic_order": "antiferromagnetic"}, "notes_on_the_results": {"notes": ["The remaining notes are on the crystal's structure and ground state.", "In its magnetic order, a distortion shifts atoms by up to 0.02 Å, which is averaged out in the structure that is given."]}, "run_times": {"this_property": ["HSE06 single point with band energies (36 atoms, 24 k-points, bands at 4 k-points, spin-polarised): 2.4 min on 32 vCPUs (AMD EPYC)."]}}